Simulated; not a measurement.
{"formula": "Sc2ZnIn", "space_group": "P4/mmm", "property": "Bader charges", "method": {"name": "r²SCAN, with Bader's analysis of the density", "program": "our DFT code", "known_error": "In our tests on over 100 crystals, our DFT code's and VASP's mean charges of an element differed by 0.01 e in the median, and by about 0.3 e at most, in perchlorates, where our DFT code's match a calculation with all the electrons."}, "notes": ["A Bader charge is not an oxidation state: in a salt it's usually smaller, and in an alloy it also counts how the atoms share the space.", "Our own script averages the atoms' charges, and gives any maximum of the density on a bond between two like atoms of a non-metal or metalloid to those atoms.", "Electrons between the atoms, as in an electride, count as an atom's unless the density has a maximum there."], "caution": "The crystal's structure or ground state is in some doubt; see the notes after the results.", "values": {"mean_charges_e": {"Sc": 1.39, "Zn": -1.23, "In": -1.55}, "mean_basin_volumes_Å3": {"Sc": 12.9, "Zn": 25.3, "In": 30.9}}, "structure": {"cell": {"a": 4.85, "c": 3.489}, "sites": [["Sc", "2e", 0, 0.5, 0.5], ["Zn", "1a", 0, 0, 0], ["In", "1c", 0.5, 0.5, 0]], "relaxed_in": "r²SCAN", "starting_structure": "a calculated one from the Alexandria database"}, "ground_state": {"method": "r²SCAN", "program": "our DFT code", "energy_above_hull_meV_per_atom": 35, "magnetic_order": "none"}, "notes_on_the_results": {"notes": ["The remaining notes are on the crystal's structure and ground state.", "Another structure of this formula, one from Alexandria in space group P4/mmm too but with its atoms arranged differently, lies 32 meV per atom below the crystal."]}, "run_times": {"this_property": ["Our DFT code, r²SCAN single point with Bader charges (4 atoms, 2,560 k-points): 12 s on 4 vCPUs (AMD EPYC)."]}}